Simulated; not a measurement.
{"formula": "U2MnC3", "space_group": "Immm", "property": "electric field gradients and quadrupole couplings", "method": {"name": "r²SCAN", "program": "dft", "known_error": "In our tests on 74 crystals, none a known magnet or with a U, 83 quadrupole couplings lay typically 10% from the measured ones, but small ones can be far off, and in four salts with nearly degenerate d orbitals Fe's Mössbauer splittings were mostly 1.6 to 3 times too large."}, "notes": ["The gradients are for atoms at rest. Vzz is the tensor's principal value of largest size. A coupling is the size of eQVzz/h, for the isotope's tabulated quadrupole moment Q (Stone, IAEA, INDC(NDS)-0833, 2021). A site's number counts its element's sites in the structure's order.", "Spin–orbit coupling is left out, which can move the gradients at and beside U. In our tests it moved some heavy elements' by next to nothing, and Bi's in Bi₂Se₃ by over half.", "The gradients are those of the magnetic state, whose order, uneven filling of the orbitals or slight distortion can give a site a gradient or an asymmetry that the structure's symmetry forbids. Where it makes a site's atoms differ, the largest is given. An NQR line leaves out the hyperfine field of that order, which would split it.", "The remaining notes are on the crystal's structure and ground state.", "A partly filled 5f shell has several states in r²SCAN, and a calculation can end in one that is up to 0.1 eV per atom above the lowest, with another gap and another ranking of the magnetic orders. In our tests, r²SCAN's volumes for metals with moments on uranium ran from 4% too small to 7% too large. In our tests against measurement, r²SCAN bound uranium's carbides too weakly, by 0.05 to 0.3 eV per atom, and most where they have least carbon.", "DFT can miss strong correlation in the 5f bands of uranium, so the real states at the Fermi level may be quite different.", "r²SCAN can give a metal moments that are too large, or that the real one lacks, and can choose the wrong order."], "caution": "Some of these results are doubtful; see the notes after them.", "structure": {"cell": {"a": 3.35, "b": 3.796, "c": 12.547}, "sites": [["U", "4i", 0, 0, 0.3532], ["Mn", "2a", 0, 0, 0], ["C", "2d", 0.5, 0, 0.5], ["C", "4i", 0, 0, 0.1668]], "relaxed_in": "r²SCAN", "starting_structure": "a calculated one, made by putting other elements into a structure from the Materials Project or the Crystallography Open Database and relaxing it with the learned potential PET-OMat"}, "values": {"sites": {"U": {"Vzz_1e21_V_per_m2": null}, "Mn": {"Vzz_1e21_V_per_m2": -8.97, "asymmetry": 0.78, "Vzz_axis": "along b (towards a neighbouring C)", "isotope": "55Mn", "quadrupole_coupling_size_MHz": 71.6, "highest_NQR_line_MHz": 19.6}, "C1": {"Vzz_1e21_V_per_m2": -1.23, "asymmetry": 0.36}, "C2": {"Vzz_1e21_V_per_m2": 0.16, "asymmetry": 0.93}}}, "ground_state": {"method": "r²SCAN", "program": "dft", "energy_above_hull_meV_per_atom": 0, "magnetic_order": "antiferromagnetic"}, "notes_on_the_results": {"notes": ["In 10²¹ V/m², Vzz comes out as +5.87 (asymmetry 0.86) at U. That isn't given as a value, since the f shell may be partly filled, and this calculation can't be relied on for which of its orbitals are filled.", "By Löwdin's projections, Mn's d orbitals hold 5.53 electrons, and dxy + dx²−y² − (dxz + dyz)/2 − dz² is +0.05, with z along the axis of Vzz. These counts move charge from anions to cations, so they compare only between sites with like neighbours, and to about 0.03 electron. A positive imbalance makes Vzz more positive, but uneven p orbitals, which aren't counted, often outweigh it.", "At C1 and C2, a coarser mesh of k-points may change the gradient by up to a quarter, or by 0.04 × 10²¹ V/m² where it is small.", "Where the asymmetry is near 1, Vzz's sign and axis say little.", "The remaining notes are on the crystal's structure and ground state.", "The ground state's moments on uranium are the spins alone, without the orbital moments that spin–orbit coupling brings. The real moments on uranium, and their order, may be quite different, and in many such metals they vanish.", "In its magnetic order, a distortion shifts atoms by up to 0.02 Å, which is averaged out in the structure that is given.", "Spin–orbit coupling takes the ground state's density of states at the Fermi level from 0.57 to 0.76 per eV per atom. So large a change may come from a sharp peak, and is then unreliable."]}, "run_times": {"this_property": ["r²SCAN single point with electric field gradients, 2 runs (12 atoms, spin-polarised): 90 s (540 k-points) and 9.8 min (1,120 k-points) on 16 vCPUs (Intel Xeon).", "r²SCAN single point (12 atoms, 540 k-points, spin-polarised): 1.8 min on 16 vCPUs (Intel Xeon).", "Together these used 3.5 vCPU-hours."]}}